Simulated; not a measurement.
{"series": "Rh(CH2CHCCH2)* → Rh* + CH2CHCCH2*, on the clean faces of conductors", "what_changes": "the face", "about": "These values are gathered from the members' own records, and the series may have further members that aren't given here. A pair of members is compared in the methods that have both. The methods disagree on it if two put it in opposite orders, each by more than any stated margin, and it's otherwise too close to tell if one is within that margin. Signs are counted likewise. A percentage is null where the mean size is within the margin. Agreement between methods doesn't show that they're right.", "quantities": [{"quantity": "the reaction's energy, in eV", "methods_and_checks": ["Plane-wave PAW DFT. rev-vdW-DF2 made the structures and vibrations, from starts that learned potentials proposed, and r²SCAN+rVV10, optB88-vdW and RPBE are single points on those structures. optB88-vdW is close kin to rev-vdW-DF2, so their agreement shows little, and RPBE has no dispersion, so it binds large fragments too weakly. A star marks what is adsorbed. Each fragment is alone in its cell on a clean face, where a film that grows is crowded and rough. Energies are electronic, with no zero-point energy unless they say so. Against 9 binding energies of H, O and small molecules on Ru, Rh and Ir, derived from measurements, the mean absolute error was 0.33 eV (29% of the mean size) in rev-vdW-DF2, 0.49 (43%) in r²SCAN+rVV10, 0.33 (29%) in optB88-vdW and 0.29 (25%) in RPBE. In rev-vdW-DF2, all of them were too strong. RPBE's error is mostly that of NH₃ and two alkanes, which it binds too weakly or not at all. In rev-vdW-DF2, 7 differences between them of over 0.2 eV (0.61 on average) were 25% off, and 100% had the right sign. So rev-vdW-DF2 missed our pass mark (0.2 eV and 25%, with differences under 50% off and 85% right in sign). Trends between faces are barely tested. No measured case had a halogen, a precursor or a large ligand, or was on Mo or a compound. In all 26 whole reactions that were checked against tabulated enthalpies (of metal halides, carbonyls and RuO₄), all four methods put the way from the gaseous precursor to the film too far uphill, by a mean 1.6 to 1.9 eV a molecule (47% to 57% of the mean size). Their spread doesn't show this error, and how it's shared among the steps is unknown."], "members": [{"member": "Rh(111)", "rev-vdW-DF2": 0.23, "r²SCAN+rVV10": 0.25, "optB88-vdW": 0.22, "RPBE": 0.15}, {"member": "Rh(211)", "rev-vdW-DF2": 0.23, "r²SCAN+rVV10": 0.2, "optB88-vdW": 0.28, "RPBE": 0.6}], "agreement": {"margin": 0.05, "all methods but RPBE": {"on_each_member's_sign": {"agree": 2, "disagree": 0}, "on_each_pair's_order": {"agree": 0, "disagree": 0, "too_close_to_tell": 1}}, "all methods": {"on_each_member's_sign": {"agree": 2, "disagree": 0}, "on_each_pair's_order": {"agree": 0, "disagree": 0, "too_close_to_tell": 1}}, "r²SCAN+rVV10 against rev-vdW-DF2": {"on_each_member's_sign": {"agree": 2, "disagree": 0}, "on_each_pair's_order": {"agree": 0, "disagree": 0, "too_close_to_tell": 1}, "mean_difference": -0.005, "mean_absolute_difference_as_percent_of_the_mean_size": 10.9, "mean_absolute_difference_in_changes_between_members_as_percent_of_their_mean_size": null}, "optB88-vdW against rev-vdW-DF2": {"on_each_member's_sign": {"agree": 2, "disagree": 0}, "on_each_pair's_order": {"agree": 0, "disagree": 0, "too_close_to_tell": 1}, "mean_difference": 0.02, "mean_absolute_difference_as_percent_of_the_mean_size": 13.0, "mean_absolute_difference_in_changes_between_members_as_percent_of_their_mean_size": null}, "RPBE against rev-vdW-DF2": {"on_each_member's_sign": {"agree": 2, "disagree": 0}, "on_each_pair's_order": {"agree": 0, "disagree": 0, "too_close_to_tell": 1}, "mean_difference": 0.145, "mean_absolute_difference_as_percent_of_the_mean_size": 97.8, "mean_absolute_difference_in_changes_between_members_as_percent_of_their_mean_size": null}}}, {"quantity": "the barrier, as the rise from the reactants to the highest of them, the top and the products, in eV", "methods_and_checks": ["Plane-wave PAW DFT. rev-vdW-DF2 made the structures and vibrations, from starts that learned potentials proposed, and r²SCAN+rVV10, optB88-vdW and RPBE are single points on those structures. optB88-vdW is close kin to rev-vdW-DF2, so their agreement shows little, and RPBE has no dispersion, so it binds large fragments too weakly. A star marks what is adsorbed. Each fragment is alone in its cell on a clean face, where a film that grows is crowded and rough. Energies are electronic, with no zero-point energy unless they say so. Against 15 barriers of small molecules on Ru, Rh, Ir and NiAl, derived from measurements (three are those of functionals that match molecular beams, one of them RPBE), the mean absolute error was 0.41 eV (46% of the mean size) in rev-vdW-DF2, 0.50 (55%) in r²SCAN+rVV10, 0.35 (39%) in optB88-vdW and 0.16 (18%) in RPBE. On average rev-vdW-DF2 put the 7 from the gas 0.56 eV (77%) too low, the 5 splittings on the surface 0.29 eV (31%) too low and the 3 recombinations 0.28 eV (22%) too high. In rev-vdW-DF2, 29 differences between them of over 0.2 eV (0.87 on average) were 58% off, and 86% had the right sign. So rev-vdW-DF2 missed our pass mark (0.2 eV and 25%, with differences under 50% off and 85% right in sign). RPBE met it. Trends between faces are barely tested. No measured case had a halogen, a precursor or a large ligand, or was on Mo or a silicide. In all 26 whole reactions that were checked against tabulated enthalpies (of metal halides, carbonyls and RuO₄), all four methods put the way from the gaseous precursor to the film too far uphill, by a mean 1.6 to 1.9 eV a molecule (47% to 57% of the mean size). Their spread doesn't show this error, and how it's shared among the steps is unknown."], "members": [{"member": "Rh(111)", "note": "On a rigid slab the saddle has no imaginary mode, so its lowest one is left out of the rates.", "rev-vdW-DF2": 0.34, "r²SCAN+rVV10": 0.35, "optB88-vdW": 0.33, "RPBE": 0.33}, {"member": "Rh(211)", "rev-vdW-DF2": 0.4, "r²SCAN+rVV10": 0.37, "optB88-vdW": 0.44, "RPBE": 0.68}], "agreement": {"margin": 0.05, "all methods but RPBE": {"on_each_member's_sign": {"agree": 2, "disagree": 0}, "on_each_pair's_order": {"agree": 0, "disagree": 0, "too_close_to_tell": 1}}, "all methods": {"on_each_member's_sign": {"agree": 2, "disagree": 0}, "on_each_pair's_order": {"agree": 0, "disagree": 0, "too_close_to_tell": 1}}, "r²SCAN+rVV10 against rev-vdW-DF2": {"on_each_member's_sign": {"agree": 2, "disagree": 0}, "on_each_pair's_order": {"agree": 0, "disagree": 0, "too_close_to_tell": 1}, "mean_difference": -0.01, "mean_absolute_difference_as_percent_of_the_mean_size": 5.4, "mean_absolute_difference_in_changes_between_members_as_percent_of_their_mean_size": 66.7}, "optB88-vdW against rev-vdW-DF2": {"on_each_member's_sign": {"agree": 2, "disagree": 0}, "on_each_pair's_order": {"agree": 1, "disagree": 0}, "mean_difference": 0.015, "mean_absolute_difference_as_percent_of_the_mean_size": 6.8, "mean_absolute_difference_in_changes_between_members_as_percent_of_their_mean_size": 83.3}, "RPBE against rev-vdW-DF2": {"on_each_member's_sign": {"agree": 2, "disagree": 0}, "on_each_pair's_order": {"agree": 1, "disagree": 0}, "mean_difference": 0.135, "mean_absolute_difference_as_percent_of_the_mean_size": 39.2, "mean_absolute_difference_in_changes_between_members_as_percent_of_their_mean_size": 483.3}}}]}